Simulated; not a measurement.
{"series": "Ions by the loss of X from Sc(OEt)2X, in the gas", "what_changes": "the ligand X", "about": "These values are gathered from the members' own records, and the series may have further members that aren't given here. A pair of members is compared in the methods that have both. The methods disagree on it if two put it in opposite orders, each by more than any stated margin, and it's otherwise too close to tell if one is within that margin. Signs are counted likewise. A percentage is null where the mean size is within the margin. Agreement between methods doesn't show that they're right.", "quantities": [{"quantity": "the threshold at 0 K of dissociative attachment, with the electron on what is lost, in eV", "methods_and_checks": ["A threshold is the least energy that an electron has to bring for the parts at rest, with no barrier or resonance calculated, and a negative one means that the step gives out energy. Single points in PySCF, in a triple-zeta basis with diffuse functions (quadruple zeta for CCSD(T)), on ωB97X-D3(BJ) structures, with a shared spin–orbit shift and, unless the value is vertical, zero-point energy. A member may never have been made. Each ion has the lowest form that any start reached. Other isomers weren't searched for, and may lie lower. Thresholds of attachment aren't checked against measurements."], "members": [{"member": "e⁻ + Sc(NH2)(OEt)2 → Sc(OEt)2 + NH2⁻ (X = NH2, amido)", "ωB97M-V": 3.59, "PBE0-D3(BJ)": 3.55, "r²SCAN-D4": 3.53, "B2GP-PLYP-D3(BJ)": 3.58, "CCSD(T)": 3.57}, {"member": "e⁻ + Sc(OH)(OEt)2 → Sc(OEt)2 + OH⁻ (X = OH, hydroxo)", "ωB97M-V": 3.69, "PBE0-D3(BJ)": 3.63, "r²SCAN-D4": 3.65, "B2GP-PLYP-D3(BJ)": 3.67, "CCSD(T)": 3.71}, {"member": "e⁻ + Sc(OEt)3 → Sc(OEt)2 + OEt⁻ (X = OEt, ethoxo)", "ωB97M-V": 3.27, "PBE0-D3(BJ)": 3.17, "r²SCAN-D4": 3.15, "B2GP-PLYP-D3(BJ)": 3.32}], "agreement": {"margin": 0.05, "all methods": {"on_each_member's_sign": {"agree": 3, "disagree": 0}, "on_each_pair's_order": {"agree": 3, "disagree": 0}}, "PBE0-D3(BJ) against ωB97M-V": {"on_each_member's_sign": {"agree": 3, "disagree": 0}, "on_each_pair's_order": {"agree": 3, "disagree": 0}, "mean_difference": -0.0667, "mean_absolute_difference_as_percent_of_the_mean_size": 1.9, "mean_absolute_difference_in_changes_between_members_as_percent_of_their_mean_size": 14.3}, "r²SCAN-D4 against ωB97M-V": {"on_each_member's_sign": {"agree": 3, "disagree": 0}, "on_each_pair's_order": {"agree": 3, "disagree": 0}, "mean_difference": -0.0733, "mean_absolute_difference_as_percent_of_the_mean_size": 2.1, "mean_absolute_difference_in_changes_between_members_as_percent_of_their_mean_size": 19.0}, "B2GP-PLYP-D3(BJ) against ωB97M-V": {"on_each_member's_sign": {"agree": 3, "disagree": 0}, "on_each_pair's_order": {"agree": 3, "disagree": 0}, "mean_difference": 0.00667, "mean_absolute_difference_as_percent_of_the_mean_size": 0.8, "mean_absolute_difference_in_changes_between_members_as_percent_of_their_mean_size": 16.7}, "CCSD(T) against ωB97M-V": {"on_each_member's_sign": {"agree": 2, "disagree": 0}, "on_each_pair's_order": {"agree": 1, "disagree": 0}, "mean_difference": 0.0, "mean_absolute_difference_as_percent_of_the_mean_size": 0.5, "mean_absolute_difference_in_changes_between_members_as_percent_of_their_mean_size": 40.0}}}, {"quantity": "the threshold at 0 K of dissociative ionisation, in eV", "methods_and_checks": ["A threshold is the least energy that an electron has to bring for the parts at rest, with no barrier or resonance calculated, and a negative one means that the step gives out energy. Single points in PySCF, in a triple-zeta basis with diffuse functions (quadruple zeta for CCSD(T)), on ωB97X-D3(BJ) structures, with a shared spin–orbit shift and, unless the value is vertical, zero-point energy. A member may never have been made. Each ion has the lowest form that any start reached. Other isomers weren't searched for, and may lie lower. The check that follows covers only the members that are marked as within it. On 16 measured thresholds of dissociative ionisation (of halomethanes, three hydrides and three carbonyls), ωB97M-V is off by a mean of 0.25 eV (2.1%), which passes the limit of 3% that was set beforehand, as do its trends."], "members": [{"member": "e⁻ + Sc(NH2)(OEt)2 → Sc(OEt)2⁺ + NH2 + 2 e⁻ (X = NH2, amido)", "ωB97M-V": 9.84, "PBE0-D3(BJ)": 9.7, "r²SCAN-D4": 9.57, "B2GP-PLYP-D3(BJ)": 9.83, "CCSD(T)": 9.94}, {"member": "e⁻ + Sc(OH)(OEt)2 → Sc(OEt)2⁺ + OH + 2 e⁻ (X = OH, hydroxo)", "ωB97M-V": 10.98, "PBE0-D3(BJ)": 10.81, "r²SCAN-D4": 10.77, "B2GP-PLYP-D3(BJ)": 11.01, "CCSD(T)": 11.14}, {"member": "e⁻ + Sc(OEt)3 → Sc(OEt)2⁺ + OEt + 2 e⁻ (X = OEt, ethoxo)", "note": "OEt keeps 1 imaginary mode, of up to 64i cm⁻¹, which pushing the atoms that way didn't remove.", "ωB97M-V": 10.4, "PBE0-D3(BJ)": 10.23, "r²SCAN-D4": 10.15, "B2GP-PLYP-D3(BJ)": 10.53}], "agreement": {"margin": 0.05, "all methods": {"on_each_member's_sign": {"agree": 3, "disagree": 0}, "on_each_pair's_order": {"agree": 3, "disagree": 0}}, "PBE0-D3(BJ) against ωB97M-V": {"on_each_member's_sign": {"agree": 3, "disagree": 0}, "on_each_pair's_order": {"agree": 3, "disagree": 0}, "mean_difference": -0.16, "mean_absolute_difference_as_percent_of_the_mean_size": 1.5, "mean_absolute_difference_in_changes_between_members_as_percent_of_their_mean_size": 2.6}, "r²SCAN-D4 against ωB97M-V": {"on_each_member's_sign": {"agree": 3, "disagree": 0}, "on_each_pair's_order": {"agree": 3, "disagree": 0}, "mean_difference": -0.243, "mean_absolute_difference_as_percent_of_the_mean_size": 2.3, "mean_absolute_difference_in_changes_between_members_as_percent_of_their_mean_size": 5.3}, "B2GP-PLYP-D3(BJ) against ωB97M-V": {"on_each_member's_sign": {"agree": 3, "disagree": 0}, "on_each_pair's_order": {"agree": 3, "disagree": 0}, "mean_difference": 0.05, "mean_absolute_difference_as_percent_of_the_mean_size": 0.5, "mean_absolute_difference_in_changes_between_members_as_percent_of_their_mean_size": 12.3}, "CCSD(T) against ωB97M-V": {"on_each_member's_sign": {"agree": 2, "disagree": 0}, "on_each_pair's_order": {"agree": 1, "disagree": 0}, "mean_difference": 0.13, "mean_absolute_difference_as_percent_of_the_mean_size": 1.2, "mean_absolute_difference_in_changes_between_members_as_percent_of_their_mean_size": 5.3}}}, {"quantity": "the threshold at 0 K of dissociative attachment, with the electron on what remains, in eV", "methods_and_checks": ["A threshold is the least energy that an electron has to bring for the parts at rest, with no barrier or resonance calculated, and a negative one means that the step gives out energy. Single points in PySCF, in a triple-zeta basis with diffuse functions (quadruple zeta for CCSD(T)), on ωB97X-D3(BJ) structures, with a shared spin–orbit shift and, unless the value is vertical, zero-point energy. A member may never have been made. Each ion has the lowest form that any start reached. Other isomers weren't searched for, and may lie lower. Thresholds of attachment aren't checked against measurements."], "members": [{"member": "e⁻ + Sc(NH2)(OEt)2 → Sc(OEt)2⁻ + NH2 (X = NH2, amido)", "ωB97M-V": 3.59, "PBE0-D3(BJ)": 3.53, "r²SCAN-D4": 3.56, "B2GP-PLYP-D3(BJ)": 3.6, "CCSD(T)": 3.46}, {"member": "e⁻ + Sc(OH)(OEt)2 → Sc(OEt)2⁻ + OH (X = OH, hydroxo)", "ωB97M-V": 4.72, "PBE0-D3(BJ)": 4.64, "r²SCAN-D4": 4.76, "B2GP-PLYP-D3(BJ)": 4.78, "CCSD(T)": 4.66}, {"member": "e⁻ + Sc(OEt)3 → Sc(OEt)2⁻ + OEt (X = OEt, ethoxo)", "note": "OEt keeps 1 imaginary mode, of up to 64i cm⁻¹, which pushing the atoms that way didn't remove.", "ωB97M-V": 4.15, "PBE0-D3(BJ)": 4.07, "r²SCAN-D4": 4.15, "B2GP-PLYP-D3(BJ)": 4.3}], "agreement": {"margin": 0.05, "all methods": {"on_each_member's_sign": {"agree": 3, "disagree": 0}, "on_each_pair's_order": {"agree": 3, "disagree": 0}}, "PBE0-D3(BJ) against ωB97M-V": {"on_each_member's_sign": {"agree": 3, "disagree": 0}, "on_each_pair's_order": {"agree": 3, "disagree": 0}, "mean_difference": -0.0733, "mean_absolute_difference_as_percent_of_the_mean_size": 1.8, "mean_absolute_difference_in_changes_between_members_as_percent_of_their_mean_size": 1.8}, "r²SCAN-D4 against ωB97M-V": {"on_each_member's_sign": {"agree": 3, "disagree": 0}, "on_each_pair's_order": {"agree": 3, "disagree": 0}, "mean_difference": 0.00333, "mean_absolute_difference_as_percent_of_the_mean_size": 0.6, "mean_absolute_difference_in_changes_between_members_as_percent_of_their_mean_size": 6.2}, "B2GP-PLYP-D3(BJ) against ωB97M-V": {"on_each_member's_sign": {"agree": 3, "disagree": 0}, "on_each_pair's_order": {"agree": 3, "disagree": 0}, "mean_difference": 0.0733, "mean_absolute_difference_as_percent_of_the_mean_size": 1.8, "mean_absolute_difference_in_changes_between_members_as_percent_of_their_mean_size": 12.4}, "CCSD(T) against ωB97M-V": {"on_each_member's_sign": {"agree": 2, "disagree": 0}, "on_each_pair's_order": {"agree": 1, "disagree": 0}, "mean_difference": -0.095, "mean_absolute_difference_as_percent_of_the_mean_size": 2.3, "mean_absolute_difference_in_changes_between_members_as_percent_of_their_mean_size": 6.2}}}]}